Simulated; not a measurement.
{"material": "amorphous B₆₉Al₂₆Si₅ oxynitride with 18% N", "family": "silicate glasses and oxynitrides", "design": {"base": "B", "second": "Si", "second_percent": 5, "third": "Al", "third_percent": 26, "fourth": null, "fourth_percent": 0, "nitrogen": 18}, "nominal_atomic_percent": {"Al": 10.84, "B": 28.76, "N": 10.5, "O": 47.82, "Si": 2.08}, "method": "One cell of this glass, which learned potentials quenched from the melt and DFT then relaxed. One cell's values scatter about the glass's. Springs kept the hot anions from pairing. So fast a quench leaves more disorder than a real glass has, and the composition may really crystallise or unmix. VASP then calculated the cells in r²SCAN+rVV10 at one k-point, without spin. A cell counts as relaxed if no force is over 0.15 eV/Å. A learned potential proposes how the ions follow a strain or a field, and directions in which it slides are pinned. That can leave one cell's modulus a fifth too high. The moduli are Voigt's averages, an upper bound. Neighbours are counted within 1.32 times the cation's usual distance to its three nearest anions, and their means are over the cations. The mean bond length averages each kind of bond's median. The formation energy is from the elements' crystals and molecules, whose runs had their own cutoff and k-meshes, with no correction. The electrons' responses are plain r²SCAN's. The spectrum is of independent electrons on a finer mesh, with the empty bands raised by HSE06's shift. Tauc's line is fitted where α is 30,000 to 200,000 per cm, and no gap is given where it ends well below the cells' lowest transitions. The index is at 633 nm, from ε∞ in a finite field, with that spectrum's dispersion.", "check_against_measurements": {"summary": "Against measurements on dense films and bulk glasses of oxides and oxynitrides, this method's mean error, and its root-mean-square error in a change, were: density 1% low and 5% (45 cases); Young's modulus 18% low and 21% (29 cases); index 1% high and 3% (34 cases); dielectric constant κ 3% low and 37% (76 cases); Tauc gap 13% low and 23% (31 cases, and 1 with no value). Over amorphous materials of all sorts, they were 1% high and 2% for 50 bond lengths, and 1% high and 13% for 53 coordination numbers. No formation energy or thermal conductivity was compared.", "properties": {"density": {"bar": "met", "least_change_taken_as_resolved": "12%"}, "Young's modulus": {"bar": "missed, with an error in a change of 21% (23% among films), against a bar of 11% and 64% for predicting no change", "least_change_taken_as_resolved": "26%"}, "refractive index": {"bar": "missed, with an error in a change of 4.1% among films, against a bar of 3.5% and 19% for predicting no change", "least_change_taken_as_resolved": "7%"}, "dielectric constant κ": {"bar": "missed, with an error in a change of 37% (45% among films), against a bar of 15% and 90% for predicting no change", "least_change_taken_as_resolved": "57%"}, "Tauc gap": {"bar": "missed, with an error in a change of 23%, against a bar of 9% and 39% for predicting no change", "least_change_taken_as_resolved": "26%"}, "mean bond length": {"bar": "missed, with an error in a change of 2.7% among films, against a bar of 2% and 22% for predicting no change", "least_change_taken_as_resolved": "4%"}, "mean coordination number": {"bar": "missed, with an error in a change of 13% (15% among films), against a bar of 10% and 69% for predicting no change", "least_change_taken_as_resolved": "17%"}}}, "atoms_in_the_cell": {"Al": 11, "B": 30, "N": 11, "O": 49, "Si": 2}, "density_g_per_cm3": 2.13, "youngs_modulus_gpa": 66.28, "mean_coordination": 3.349, "mean_bond_length_angstrom": 1.536, "formation_energy_ev_per_atom": -2.326, "bulk_modulus_gpa": 53.845, "shear_modulus_gpa": 25.594, "failures": [], "structure_from_the_learned_potential": {"cubic_cell_side_angstrom": 10.785, "positions_angstrom": {"Al": [[8.553, 3.924, 1.777], [3.927, 2.004, 7.328], [5.345, 3.635, 1.058], [10.626, 7.301, 4.923], [1.432, 3.08, 8.925], [4.879, 8.308, 4.996], [9.329, 1.828, 10.164], [9.464, 6.675, 9.449], [9.076, 9.633, 9.118], [9.493, 10.486, 3.546], [6.278, 2.473, 9.23]], "B": [[4.819, 4.715, 3.606], [5.541, 3.488, 5.719], [0.562, 7.477, 7.58], [10.551, 10.276, 0.54], [6.889, 0.447, 0.108], [7.766, 0.182, 5.02], [2.03, 9.214, 8.433], [10.425, 2.008, 2.029], [3.64, 1.961, 10.059], [2.959, 4.902, 2.307], [10.379, 8.513, 2.3], [5.043, 8.917, 2.283], [4.186, 8.468, 8.136], [2.125, 0.057, 10.479], [0.918, 2.966, 0.407], [3.545, 10.215, 6.429], [6.55, 3.285, 3.365], [6.619, 1.725, 6.698], [6.523, 6.35, 2.629], [9.647, 10.498, 6.599], [9.726, 3.558, 7.821], [4.023, 6.501, 9.791], [9.484, 5.919, 6.877], [2.456, 5.022, 0.374], [6.743, 10.65, 2.541], [6.256, 9.859, 9.023], [5.576, 7.298, 0.715], [7.373, 4.673, 10.111], [7.624, 4.301, 6.547], [2.493, 7.907, 6.244]], "N": [[9.196, 10.784, 5.408], [5.643, 3.885, 4.365], [10.365, 6.496, 7.913], [7.635, 10.642, 3.65], [3.101, 2.459, 8.857], [8.96, 4.542, 7.057], [9.088, 6.809, 5.793], [3.009, 8.992, 7.299], [1.079, 7.671, 6.25], [1.865, 5.509, 1.67], [6.859, 3.085, 6.363]], "O": [[1.583, 4.004, 10.557], [6.444, 7.89, 5.621], [6.905, 5.406, 6.139], [5.45, 10.21, 2.474], [4.409, 9.914, 5.478], [1.109, 10.416, 0.535], [10.073, 10.193, 7.749], [0.82, 2.685, 1.712], [3.981, 7.237, 8.642], [9.328, 2.379, 1.164], [4.94, 2.419, 10.486], [7.874, 3.534, 3.313], [2.342, 10.231, 9.283], [4.876, 8.054, 3.28], [3.455, 4.817, 3.562], [3.449, 7.392, 5.496], [1.059, 8.303, 8.633], [3.087, 0.642, 6.724], [7.372, 6.456, 3.663], [9.226, 8.222, 10.016], [10.358, 1.117, 2.984], [4.356, 3.317, 6.316], [0.384, 2.196, 10.172], [7.336, 0.275, 1.351], [2.895, 5.849, 10.117], [9.712, 0.04, 10.349], [8.448, 5.436, 9.962], [9.07, 2.636, 8.621], [2.97, 1.06, 0.104], [7.109, 4.192, 0.643], [5.495, 5.384, 2.538], [5.971, 10.458, 10.239], [3.638, 4.298, 1.167], [0.363, 6.083, 3.833], [5.207, 9.291, 8.349], [10.776, 7.442, 1.635], [6.718, 7.041, 1.458], [10.257, 8.73, 3.668], [5.874, 2.636, 2.354], [9.896, 5.003, 1.695], [0.312, 3.59, 7.764], [4.851, 8.413, 0.98], [9.949, 9.674, 1.639], [6.587, 4.163, 9.143], [5.72, 1.54, 7.823], [6.871, 0.633, 5.958], [7.47, 1.503, 10.164], [7.489, 9.872, 8.517], [5.193, 6.411, 10.53]], "Si": [[7.464, 6.696, 5.308], [0.313, 5.924, 2.261]]}}, "structure_relaxed_by_dft": {"cubic_cell_side_angstrom": 10.799, "positions_angstrom": {"Al": [[8.566, 3.928, 1.776], [3.938, 2.024, 7.345], [5.361, 3.616, 1.075], [10.642, 7.315, 4.922], [1.437, 3.086, 8.943], [4.885, 8.316, 4.993], [9.33, 1.836, 10.176], [9.477, 6.691, 9.463], [9.088, 9.657, 9.136], [9.491, 10.478, 3.54], [6.283, 2.487, 9.244]], "B": [[4.835, 4.724, 3.628], [5.555, 3.5, 5.731], [0.555, 7.51, 7.582], [10.55, 10.279, 0.532], [6.884, 0.457, 0.101], [7.769, 0.163, 5.019], [2.042, 9.237, 8.449], [10.424, 1.999, 2.037], [3.646, 1.974, 10.081], [2.977, 4.923, 2.333], [10.393, 8.506, 2.295], [5.033, 8.937, 2.273], [4.181, 8.471, 8.143], [2.125, 0.066, 10.498], [0.924, 2.944, 0.412], [3.558, 10.236, 6.439], [6.586, 3.282, 3.384], [6.637, 1.733, 6.708], [6.547, 6.352, 2.626], [9.651, 10.501, 6.599], [9.733, 3.578, 7.846], [4.023, 6.505, 9.801], [9.497, 5.926, 6.886], [2.474, 5.007, 0.395], [6.747, 10.658, 2.535], [6.251, 9.877, 9.029], [5.588, 7.309, 0.704], [7.379, 4.694, 10.128], [7.635, 4.309, 6.554], [2.493, 7.931, 6.256]], "N": [[9.2, 10.763, 5.401], [5.655, 3.874, 4.369], [10.375, 6.523, 7.919], [7.634, 10.648, 3.647], [3.111, 2.467, 8.879], [8.97, 4.557, 7.078], [9.107, 6.81, 5.79], [3.011, 9.017, 7.311], [1.075, 7.708, 6.252], [1.875, 5.502, 1.685], [6.881, 3.094, 6.376]], "O": [[1.609, 3.978, 10.589], [6.456, 7.902, 5.598], [6.923, 5.422, 6.139], [5.448, 10.23, 2.466], [4.417, 9.919, 5.487], [1.089, 10.443, 0.518], [10.07, 10.228, 7.762], [0.815, 2.656, 1.716], [3.94, 7.247, 8.654], [9.332, 2.388, 1.159], [4.948, 2.431, 10.506], [7.911, 3.534, 3.322], [2.376, 10.24, 9.312], [4.841, 8.08, 3.275], [3.473, 4.847, 3.584], [3.461, 7.406, 5.522], [1.059, 8.335, 8.641], [3.109, 0.654, 6.741], [7.402, 6.473, 3.655], [9.284, 8.247, 10.032], [10.341, 1.1, 2.982], [4.375, 3.339, 6.345], [0.378, 2.191, 10.18], [7.348, 0.242, 1.334], [2.91, 5.837, 10.151], [9.703, 0.046, 10.371], [8.454, 5.468, 9.99], [9.071, 2.641, 8.634], [2.962, 1.08, 0.111], [7.113, 4.205, 0.652], [5.515, 5.391, 2.556], [5.953, 10.505, 10.229], [3.667, 4.302, 1.19], [0.368, 6.09, 3.839], [5.223, 9.259, 8.371], [0.008, 7.439, 1.629], [6.724, 7.05, 1.455], [10.264, 8.722, 3.668], [5.913, 2.63, 2.367], [9.92, 4.997, 1.698], [0.307, 3.616, 7.802], [4.858, 8.424, 0.967], [9.963, 9.67, 1.639], [6.601, 4.177, 9.157], [5.728, 1.548, 7.836], [6.893, 0.644, 5.965], [7.47, 1.523, 10.184], [7.499, 9.878, 8.543], [5.209, 6.434, 10.518]], "Si": [[7.483, 6.704, 5.3], [0.32, 5.921, 2.266]]}}, "run_times": ["melt and quench on the learned potential PET-MAD-S 1.6 (with VASP's single points, to correct its pressure), 6 runs (98 to 103 atoms): 8,010 to 8,315 s each on 4 vCPUs (AMD EPYC).", "r²SCAN+rVV10 relaxation in VASP, 6 runs (98 to 103 atoms): 315 to 520 s each on 16 vCPUs (AMD EPYC).", "r²SCAN response to a field in VASP, 4 runs (98 to 103 atoms): 901 to 1,214 s each on 16 vCPUs (AMD EPYC, Intel Xeon).", "r²SCAN+rVV10 force constants in VASP, 4 runs (98 to 103 atoms): 460 to 771 s each on 16 vCPUs (AMD EPYC).", "r²SCAN+rVV10 elastic constants in VASP, 6 runs (98 to 103 atoms): 624 to 1,373 s each on 16 vCPUs (AMD EPYC).", "HSE06 levels in VASP, 4 runs (98 to 103 atoms): 87 to 150 s each on 16 vCPUs (AMD EPYC, Intel Xeon).", "r²SCAN optical spectrum in VASP, 4 runs (98 to 103 atoms): 429 to 630 s each on 16 vCPUs (AMD EPYC).", "r²SCAN response to a field in VASP (again, by damped steps, as the Born charges had missed their sum rule) (101 atoms): 1,775 s on 16 vCPUs (AMD EPYC)."]}